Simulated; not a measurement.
{"material": "amorphous Al₀.₈Hf₀.₂O₁.₆ on 4H-SiC", "family": "amorphous insulators on GaN and silicon carbide", "design": {"channel": "4H-SiC", "host": "Al", "guest": "Hf", "share": 0.2, "nitrogen": 0}, "what": "one cell of amorphous Al₀.₈Hf₀.₂O₁.₆", "formula": "Al36Hf9O72", "method": "Quenched from the melt with the learned potential PET-MAD, which also gave the vibrations, and relaxed with its cell in r²SCAN (our DFT code). The gap with vibrations is from one snapshot, so its difference from the gap at rest is noisy. A gap is at Γ. It passes over one filled level for every 20 anions, and up to as many empty ones that are spread over fewer than ten atoms. Our DFT code is version 0.2.0, and VASP is version 6.6.1, in our patched build r10. PET-MAD gives forces in two ways, as the gradient of its energy and by a quicker direct prediction, which needn't agree with it. This cell was quenched with the gradient, and the glasses in the method's own check against measurements with the direct forces. The optical permittivity is from r²SCAN in VASP.", "check_against_measurements": {"summary": "Barriers for holes were compared with 18 photoemission values from three groups, mostly of simple oxides on GaN. A change of insulator within one group's values was 0.63 eV off, against 1.03 eV for predicting no change, but among the metal oxides alone it was hardly better than predicting no change. Barriers for electrons failed the same check (1.6 eV off, no better than no change), and oxynitrides, the interface's own dipole and the other properties are unchecked.", "properties": {"barrier for holes": {"bar": "missed, with an error in a change of 0.63 eV, where 0.5 was allowed and predicting no change gives 1.03", "least_change_taken_as_resolved": "0.65 eV"}}, "failed": {"barrier for electrons": "an error in a change of 1.63 eV, against a bar of 0.50 and 1.60 for predicting no change"}}, "known_limit": "Against 12 measured cases on GaN and SiC, ten of this method's conduction edges were within about 0.8 eV, as often high as low. MgO's was about 3 eV too low, and that of an oxide of Al and Ti 1.5 eV too high. So a change in the barrier for electrons between insulators was no better than predicting none.", "caveats": ["By our own rule, a cell is partly crystallised if its cations' strongest Bragg peak is over half a perfect crystal's. Glassy ones have 0.15 to 0.4 of it, and some lie between.", "The hybrid's gaps of these glasses can miss those of real films by about 2 eV either way. Silica's is 9.9 eV against a measured 8.9 (Afanas'ev and Stesmans, 2000), and MgO's barriers on GaN are 2.3 eV for holes and 0.1 for electrons, against a measured 1.2 and 2.8 (Supardan and colleagues, 2019)."], "quench_ps": 14.1, "partly_crystallised": false, "density_g_cm3": 4.701, "optical_permittivity_zz": 3.098, "gap_ev": {"r2scan": 4.688, "hse06": 5.767, "dielectric_dependent_pbe0": 7.237, "dielectric_dependent_pbe0_with_vibrations": 6.97}, "cations": {"Al": {"anions_around": 4.556, "median_bond_angstrom": 1.814}, "Hf": {"anions_around": 6.222, "median_bond_angstrom": 2.079}}, "largest_force_left_ev_angstrom": 0.052, "structure_from_learned_potential": {"lattice_angstrom": [[11.007, 0.0, 0.0], [0.0, 11.007, 0.0], [0.0, 0.0, 11.007]], "sites_fractional": [["O", 0.7373, 0.2651, 0.1047], ["Al", 0.1372, 0.1356, 0.4836], ["O", 0.6422, 0.8276, 0.433], ["O", 0.0067, 0.2909, 0.1536], ["Al", 0.7395, 0.9686, 0.6882], ["O", 0.9209, 0.4301, 0.4507], ["Hf", 0.8371, 0.7378, 0.044], ["Hf", 0.9856, 0.52, 0.8153], ["Al", 0.7292, 0.157, 0.2293], ["O", 0.5601, 0.1839, 0.2171], ["O", 0.1659, 0.5278, 0.5098], ["Al", 0.0028, 0.4883, 0.1423], ["O", 0.3309, 0.5338, 0.2928], ["Al", 0.8898, 0.2225, 0.0657], ["O", 0.1054, 0.2227, 0.3467], ["O", 0.0352, 0.7229, 0.8111], ["Al", 0.3913, 0.2462, 0.6157], ["Al", 0.1621, 0.2181, 0.1852], ["O", 0.7829, 0.808, 0.6988], ["Hf", 0.4292, 0.9785, 0.8147], ["O", 0.2948, 0.0452, 0.9304], ["O", 0.7293, 0.8256, 0.1664], ["O", 0.179, 0.2605, 0.8762], ["O", 0.5004, 0.8709, 0.2395], ["O", 0.5474, 0.7151, 0.6221], ["Al", 0.0051, 0.5532, 0.5072], ["O", 0.4277, 0.704, 0.1063], ["O", 0.3145, 0.125, 0.189], ["Al", 0.9643, 0.3293, 0.3167], ["O", 0.0907, 0.9836, 0.8247], ["O", 0.3617, 0.9154, 0.6555], ["Al", 0.1414, 0.3021, 0.7234], ["O", 0.443, 0.1511, 0.7441], ["O", 0.9638, 0.8743, 0.0091], ["O", 0.3652, 0.8069, 0.4571], ["O", 0.527, 0.2664, 0.5233], ["O", 0.6711, 0.5293, 0.562], ["Al", 0.7407, 0.5265, 0.2548], ["Al", 0.3899, 0.7585, 0.6117], ["O", 0.0172, 0.8658, 0.6127], ["O", 0.8216, 0.4146, 0.8474], ["Hf", 0.5551, 0.8311, 0.0619], ["Al", 0.7648, 0.4141, 0.4909], ["Al", 0.9872, 0.9919, 0.1218], ["O", 0.7656, 0.6506, 0.3602], ["Al", 0.3459, 0.4533, 0.1471], ["Al", 0.8286, 0.0638, 0.4309], ["Hf", 0.3994, 0.7222, 0.294], ["O", 0.6009, 0.9274, 0.7604], ["O", 0.0366, 0.6843, 0.4165], ["O", 0.2121, 0.7165, 0.2644], ["O", 0.3667, 0.3037, 0.3489], ["Al", 0.7613, 0.8078, 0.3238], ["O", 0.4655, 0.2245, 0.9878], ["O", 0.4517, 0.0396, 0.4045], ["Al", 0.1084, 0.7606, 0.152], ["Al", 0.3343, 0.9806, 0.5022], ["O", 0.9917, 0.3611, 0.711], ["O", 0.7011, 0.0287, 0.3211], ["O", 0.4296, 0.7937, 0.892], ["O", 0.5047, 0.9917, 0.0082], ["Al", 0.2711, 0.5092, 0.6363], ["Al", 0.3314, 0.6919, 0.9746], ["O", 0.3047, 0.5324, 0.0022], ["Al", 0.5714, 0.95, 0.3611], ["Al", 0.423, 0.1654, 0.3041], ["O", 0.1904, 0.7758, 0.0073], ["O", 0.839, 0.2099, 0.3459], ["O", 0.1711, 0.4765, 0.7905], ["O", 0.1001, 0.1584, 0.6538], ["Hf", 0.8526, 0.2493, 0.7677], ["O", 0.9805, 0.0607, 0.4975], ["Hf", 0.0433, 0.8672, 0.4228], ["O", 0.4917, 0.3824, 0.7328], ["Al", 0.5393, 0.5218, 0.6657], ["Al", 0.0829, 0.8414, 0.9003], ["O", 0.6808, 0.7765, 0.9367], ["O", 0.531, 0.6206, 0.3631], ["O", 0.0498, 0.8907, 0.2281], ["O", 0.8678, 0.0548, 0.7292], ["O", 0.4994, 0.4199, 0.1734], ["Al", 0.1775, 0.5756, 0.3512], ["O", 0.6673, 0.2009, 0.7714], ["Al", 0.5732, 0.299, 0.0926], ["Al", 0.6348, 0.6702, 0.4786], ["O", 0.2391, 0.3407, 0.1012], ["Al", 0.5316, 0.2711, 0.8409], ["O", 0.9368, 0.6006, 0.6425], ["Al", 0.1434, 0.109, 0.9188], ["O", 0.4208, 0.5057, 0.5475], ["O", 0.603, 0.3776, 0.9495], ["O", 0.8589, 0.0794, 0.1401], ["O", 0.8691, 0.8999, 0.3919], ["Al", 0.1966, 0.4114, 0.9505], ["O", 0.1867, 0.9776, 0.4387], ["O", 0.2674, 0.3448, 0.6368], ["Al", 0.3898, 0.1001, 0.0493], ["O", 0.3093, 0.6538, 0.6932], ["O", 0.7078, 0.0569, 0.555], ["O", 0.7742, 0.2931, 0.5912], ["O", 0.985, 0.658, 0.1321], ["Hf", 0.6995, 0.5213, 0.9304], ["O", 0.6057, 0.5989, 0.7985], ["O", 0.1043, 0.0924, 0.0765], ["Al", 0.6334, 0.761, 0.7718], ["O", 0.87, 0.4457, 0.2192], ["O", 0.7164, 0.5888, 0.105], ["Al", 0.0147, 0.0215, 0.6721], ["O", 0.8559, 0.6255, 0.905], ["O", 0.2982, 0.138, 0.5356], ["O", 0.0917, 0.4708, 0.2731], ["Al", 0.9352, 0.7534, 0.6895], ["O", 0.9369, 0.196, 0.9182], ["Hf", 0.4829, 0.4298, 0.3883], ["Al", 0.646, 0.2012, 0.6063], ["O", 0.6717, 0.4166, 0.3554], ["O", 0.0482, 0.4716, 0.9876]]}, "structure_after_r2scan": {"lattice_angstrom": [[11.089, 0.059, 0.068], [0.059, 11.024, 0.027], [0.068, 0.027, 10.778]], "sites_fractional": [["O", 0.7391, 0.2631, 0.0999], ["Al", 0.1356, 0.1332, 0.4839], ["O", 0.6433, 0.8276, 0.4368], ["O", 0.0071, 0.2905, 0.1531], ["Al", 0.7395, 0.9667, 0.6887], ["O", 0.9192, 0.4292, 0.451], ["Hf", 0.8392, 0.7437, 0.0378], ["Hf", 0.9839, 0.5176, 0.816], ["Al", 0.7308, 0.1556, 0.2274], ["O", 0.562, 0.184, 0.2205], ["O", 0.1657, 0.5339, 0.5145], ["Al", 0.0035, 0.4944, 0.1435], ["O", 0.3318, 0.5337, 0.2933], ["Al", 0.894, 0.2228, 0.0623], ["O", 0.1036, 0.224, 0.3487], ["O", 0.0319, 0.7197, 0.8114], ["Al", 0.3881, 0.2434, 0.608], ["Al", 0.1616, 0.2191, 0.186], ["O", 0.7777, 0.8065, 0.6972], ["Hf", 0.4287, 0.9841, 0.8126], ["O", 0.2908, 0.051, 0.925], ["O", 0.7331, 0.8249, 0.1679], ["O", 0.1806, 0.2634, 0.8736], ["O", 0.5018, 0.8678, 0.2414], ["O", 0.5429, 0.7144, 0.6262], ["Al", 0.0039, 0.5521, 0.5051], ["O", 0.4265, 0.7053, 0.0995], ["O", 0.3143, 0.1256, 0.1936], ["Al", 0.9609, 0.327, 0.3164], ["O", 0.0926, 0.9827, 0.8199], ["O", 0.3563, 0.9126, 0.6592], ["Al", 0.14, 0.304, 0.7188], ["O", 0.4486, 0.1537, 0.7374], ["O", 0.9684, 0.8754, 0.0055], ["O", 0.361, 0.8019, 0.4604], ["O", 0.5284, 0.2701, 0.5235], ["O", 0.6667, 0.529, 0.5664], ["Al", 0.7414, 0.5295, 0.256], ["Al", 0.3863, 0.7552, 0.6187], ["O", 0.0121, 0.8628, 0.6144], ["O", 0.8288, 0.4046, 0.8638], ["Hf", 0.5552, 0.8308, 0.0612], ["Al", 0.7636, 0.4167, 0.4938], ["Al", 0.9908, 0.9925, 0.1196], ["O", 0.7665, 0.6495, 0.3656], ["Al", 0.3471, 0.4522, 0.1458], ["Al", 0.8289, 0.0624, 0.4302], ["Hf", 0.3993, 0.7207, 0.2919], ["O", 0.5993, 0.9329, 0.7581], ["O", 0.0344, 0.6838, 0.4135], ["O", 0.2134, 0.7162, 0.2616], ["O", 0.3682, 0.3042, 0.3545], ["Al", 0.7643, 0.8062, 0.3271], ["O", 0.465, 0.223, 0.989], ["O", 0.4528, 0.0359, 0.4073], ["Al", 0.1118, 0.7604, 0.1463], ["Al", 0.3316, 0.9756, 0.5021], ["O", 0.9898, 0.3619, 0.7072], ["O", 0.7028, 0.0268, 0.3199], ["O", 0.446, 0.7912, 0.8817], ["O", 0.4959, 0.9895, 0.0092], ["Al", 0.2716, 0.5089, 0.6414], ["Al", 0.3385, 0.6881, 0.9584], ["O", 0.3089, 0.5302, 0.9971], ["Al", 0.574, 0.949, 0.361], ["Al", 0.4234, 0.1652, 0.3081], ["O", 0.1964, 0.774, 0.9982], ["O", 0.8385, 0.2085, 0.3452], ["O", 0.169, 0.4756, 0.7853], ["O", 0.095, 0.1593, 0.6537], ["Hf", 0.8545, 0.2474, 0.7671], ["O", 0.9797, 0.0585, 0.4967], ["Hf", 0.0433, 0.8648, 0.4218], ["O", 0.4846, 0.39, 0.7386], ["Al", 0.5341, 0.5276, 0.6725], ["Al", 0.0872, 0.8396, 0.8933], ["O", 0.6864, 0.7884, 0.9353], ["O", 0.5328, 0.621, 0.3609], ["O", 0.0536, 0.8903, 0.2257], ["O", 0.8655, 0.0518, 0.7326], ["O", 0.499, 0.4184, 0.1752], ["Al", 0.1792, 0.5767, 0.3512], ["O", 0.6681, 0.2058, 0.7771], ["Al", 0.5734, 0.2967, 0.0933], ["Al", 0.6325, 0.6702, 0.481], ["O", 0.2409, 0.3408, 0.1017], ["Al", 0.5292, 0.2752, 0.8413], ["O", 0.9317, 0.599, 0.6418], ["Al", 0.134, 0.1139, 0.9144], ["O", 0.4183, 0.5132, 0.5491], ["O", 0.5999, 0.3788, 0.9503], ["O", 0.8622, 0.0791, 0.1372], ["O", 0.8703, 0.8986, 0.3929], ["Al", 0.1995, 0.4119, 0.9484], ["O", 0.1849, 0.9744, 0.4402], ["O", 0.2671, 0.3439, 0.6305], ["Al", 0.3828, 0.1014, 0.0477], ["O", 0.3154, 0.6497, 0.7139], ["O", 0.7089, 0.0597, 0.5561], ["O", 0.7734, 0.2932, 0.5928], ["O", 0.9865, 0.6617, 0.1293], ["Hf", 0.7013, 0.5173, 0.9362], ["O", 0.6066, 0.6003, 0.8066], ["O", 0.1077, 0.0929, 0.0786], ["Al", 0.6229, 0.7646, 0.7774], ["O", 0.87, 0.4487, 0.216], ["O", 0.713, 0.5938, 0.1065], ["Al", 0.0119, 0.0193, 0.6712], ["O", 0.8516, 0.6235, 0.9016], ["O", 0.2958, 0.1337, 0.5343], ["O", 0.0923, 0.4736, 0.2741], ["Al", 0.9283, 0.7508, 0.691], ["O", 0.9533, 0.1888, 0.9145], ["Hf", 0.4847, 0.4298, 0.3892], ["Al", 0.6447, 0.202, 0.6098], ["O", 0.6733, 0.4177, 0.3557], ["O", 0.0525, 0.4736, 0.9882]]}, "run_times": ["r²SCAN and HSE06 on the channel's crystal in our DFT code (8 atoms): 8 s on 16 vCPUs (Intel Xeon).", "melt and quench of the insulator on the channel with PET-MAD, 10 runs (284 atoms): 934 to 4,664 s each on 16 vCPUs (AMD EPYC, Intel Xeon).", "r²SCAN relaxation of the stack in our DFT code, 10 runs (380 atoms): 167 to 525 s each on 16 vCPUs (AMD EPYC).", "melt, quench and vibrations of the glass with PET-MAD, on its energy's gradient, 6 runs (117 atoms): 4,605 to 6,360 s each on 4 vCPUs (AMD EPYC).", "r²SCAN relaxation of the glass in our DFT code, 6 runs (117 atoms): 74 to 332 s each on 16 vCPUs (AMD EPYC).", "levels of the glass in our DFT code, once with HSE06 and twice with dielectric-dependent PBE0, 6 runs (117 atoms): 200 to 386 s each on 16 vCPUs (AMD EPYC)."]}